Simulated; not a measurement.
{"formula": "InAl3P4", "space_group": "P-43m", "property": "a dopant's or impurity's charge states, levels and formation energy", "of": {"defect": "S on P's site"}, "series": ["Guests on P's site in InAl3P4 (P-43m)", "S on P's site in different crystals"], "results": {"r²SCAN": {"method": {"name": "r²SCAN supercell at one k-point, searched from several starting structures in PBEsol, corrected for its size, and set against HSE06's band edges, with the energies of the states that are stable or nearly so from a larger supercell of 96 atoms", "program": "VASP 6.6.1 for the supercells and the alignment of the band edges, and our DFT code for the host's permittivities, gap in HSE06 and competing phases, with our own scripts for the search, the relaxations and the size correction", "known_error": "As it's run here, 16 levels of single donors were 0.12 eV from measured ones on average, or 39% of their mean depth. It gave no value for 4 more, which may be the harder ones. The tests of the method as it's run here weren't blind: the calculation, and our rules for which values count, were refined after results on those cases had been seen, though nothing was fitted to them. With earlier builds and no larger supercell, a blind test missed our pass mark on 20 donors, whose depths were 0.15 eV from measured ones on average (75% of the mean depth). Formation energies were checked only for 8 interstitial 3d metals in Si, and were 0.43 eV (16%) from measured ones on average, and mostly too low.", "formation_energies": "They are VASP's, all lowered by 0.03 eV, which is our DFT code's difference from it on single points at a charge of +1, each with its own elements. That is because VASP's PAW files here are lighter."}, "values": {"host_band_gap_in_HSE06_eV": 2.4, "stable_charges": [1, 0], "transition_levels": [{"charges": "+1/0", "rests_on": "a hydrogen-like model with r²SCAN's band mass", "above_valence_band_eV": 2.32, "below_conduction_band_eV": 0.08, "kind": "shallow donor"}], "formation_energy_with_fermi_level_at_valence_band_top_eV": {"+1": -0.91, "0": 1.42, "-1": 4.25}, "formation_energy_with_fermi_level_in_mid_gap_eV": 0.29, "growth_for_these_energies": {"favours_the_defect": "most", "chemical_potentials_from_elements_at_0_K_eV": {"S": -1.44, "P": -0.55}, "in_equilibrium_with": ["the phases into which the crystal would decompose, in its place", "solid InP from the Materials Project", "solid AlP from the Materials Project", "solid InAlS₂ from OQMD"]}}, "bader_charges": {"method": "Bader's partition of r²SCAN's density in our DFT code, on VASP's structures and spins, in units of e. They are usually much smaller than formal charges.", "by_the_cell's_charge": {"+1": {"guest": -1.51, "atom_that_it_replaces": -1.89, "nearest_neighbours": [{"element": "In", "count": 1, "mean_charge": 1.01, "in_the_perfect_crystal": 0.95}, {"element": "Al", "count": 3, "mean_charge": 2.22, "in_the_perfect_crystal": 2.2}]}}}, "second_code": {"method": "Our DFT code repeated the stable states in r²SCAN as single points on VASP's structures and spins, with its own PAW files and its own energies of the elements. It then searched each for a lower electronic state, with the spin free and the atoms held. The structures, the band edges, any change in a larger supercell and any hydrogen-like estimate are taken from the first calculation, so those aren't checked.", "formation_energy_from_the_elements_in_mid_gap": {"VASP_eV": -0.57, "dft_eV": -0.6, "difference_as_percent": -5.8}, "search_by_charge": {"+1": "It found no state more than 0.05 eV lower."}}}, "HSE06": {"method": {"name": "HSE06 supercell at one k-point, with the atoms relaxed from where r²SCAN left them after a search in PBEsol, and corrected for its size, with r²SCAN's changes of energy in a larger supercell of 96 atoms", "program": "Our DFT code, after the semilocal runs in VASP 6.6.1, with our own scripts for the search, the relaxations and the size correction", "known_error": "As it's run here, 19 levels of single donors were 0.10 eV from measured ones on average, or 32% of their mean depth. It gave no value for 1 more, which may be the harder ones. The tests of the method as it's run here weren't blind: the calculation, and our rules for which values count, were refined after results on those cases had been seen, though nothing was fitted to them. With an earlier build of VASP, no larger supercell and the atoms held, a blind test missed our pass mark on 20 donors, whose depths were 0.13 eV from measured ones on average (59% of the mean depth)."}, "values": {"host_band_gap_eV": 2.4, "stable_charges": [1, 0], "transition_levels": [{"charges": "+1/0", "rests_on": "a hydrogen-like model with r²SCAN's band mass", "above_valence_band_eV": 2.32, "below_conduction_band_eV": 0.08, "kind": "shallow donor"}]}}, "DD-RSH-CAM": {"method": {"name": "DD-RSH-CAM supercell at one k-point, with the atoms relaxed from where r²SCAN left them after a search in PBEsol, and corrected for its size, with r²SCAN's changes of energy in a larger supercell of 96 atoms", "program": "Our DFT code, after the semilocal runs in VASP 6.6.1, with our own scripts for the search, the relaxations and the size correction", "known_error": "As it's run here, 20 levels of single donors were 0.15 eV from measured ones on average, or 50% of their mean depth, and mostly too deep. The tests of the method as it's run here weren't blind: the calculation, and our rules for which values count, were refined after results on those cases had been seen, though nothing was fitted to them. With an earlier build of VASP, no larger supercell and the atoms held, a blind test missed our pass mark on 17 donors, whose depths were 0.19 eV from measured ones on average (79% of the mean depth)."}, "values": {"host_band_gap_eV": 2.55, "stable_charges": [1, 0], "transition_levels": [{"charges": "+1/0", "rests_on": "a hydrogen-like model with r²SCAN's band mass", "above_valence_band_eV": 2.47, "below_conduction_band_eV": 0.08, "kind": "shallow donor"}]}}}, "agreement": "The functionals r²SCAN, HSE06 and DD-RSH-CAM agree that this defect can turn positive (a donor level), and that it is stable at a charge of +1 and 0. A level counts here however deep it is, and needn't dope the crystal. The one level that can be compared is (+1/0): r²SCAN, HSE06 and DD-RSH-CAM make it shallow by the same hydrogen-like model, and differ by under 1% of the gap. These results aren't independent: the hybrids start from r²SCAN's structures and spins, or from each other's, and try no other charge, and r²SCAN takes HSE06's band edges.", "formation_energy_from_the_elements_in_mid_gap": {"about": "The guest comes from its element at 0 K, and any atom that it replaces returns to its own, so no compound limits their chemical potentials. The Fermi level is in the middle of HSE06's gap, and each method has its own lowest charge there. The elements have r²SCAN's structures and magnetic orders in each method, but for weak moments and moves worth under 0.05 eV, and any change that r²SCAN found in a larger supercell is added in each. Unless it's noted otherwise, the r²SCAN and rev-vdW-DF2 values are VASP's, shifted by our DFT code's difference from it on single points in r²SCAN. The HSE06 value comes from the same code and supercells as its levels, with no dispersion forces. The rev-vdW-DF2 value comes from single points in VASP on r²SCAN's structures and spins, at each charge within 0.5 eV of the lowest in r²SCAN. HSE06's and rev-vdW-DF2's formation energies haven't been checked against measurements.", "r²SCAN": {"program": "VASP, shifted towards our DFT code", "charge": 1, "energy_eV": -0.6}, "HSE06": {"program": "our DFT code", "charge": 1, "energy_eV": -0.54, "by_charge_with_fermi_level_at_valence_band_top_eV": {"+1": -1.74}}, "rev-vdW-DF2": {"program": "VASP, shifted towards our DFT code", "charge": 1, "energy_eV": -0.59}, "agreement": {"on_the_sign": "they agree", "spread_eV": 0.06, "spread_as_percent_of_the_mean_size": 10}}, "explaining_quantities": {"about": "These are for the first supercell, and the charges that came out stable, except those whose energy is only an estimate. Each functional relaxes from the last one's structure, and stops once it's predicted to gain under 8 meV more (16 in r²SCAN, after its first step), so distances may be a few hundredths of an Å off its own minimum, or still the last one's. One k-point can split bonds that should be equal, by as much as 6% for a soft centre in a narrow gap, and so a splitting of that size doesn't show a real distortion. A guest's move off its site may be false too. Orbitals are Kohn–Sham ones at the supercell's one k-point, which misses the band edges, and count from that functional's own valence-band top with no correction for the cell's charge, so they aren't transition levels. The nearest atoms needn't all be bonded.", "host_band_edges_on_r²SCAN's_structure_with_the_mean_potentials_aligned": {"r²SCAN": {"valence_band_top_eV": 0.0, "conduction_band_bottom_eV": 2.06}, "HSE06": {"valence_band_top_eV": -0.28, "conduction_band_bottom_eV": 2.12}}, "host_static_permittivity_in_r²SCAN_principal_values": [10.2, 10.2, 10.2], "r²SCAN": {"moments_and_shares": "within VASP's atomic spheres", "nearest_atoms_of_the_replaced_atom_Å": {"Al": [2.38, 2.38, 2.38], "In": [2.52]}, "by_charge": {"+1": {"no_atom_moved_in_this_functional": true, "nearest_atoms_Å": {"Al": [2.43, 2.43, 2.44], "In": [2.63]}, "guest_off_its_site_Å": 0.01, "largest_move_of_a_host_atom_Å": 0.12, "the_cell's_moment_μB": 0, "highest_filled_orbital": {"eV": -0.49, "percent_on_the_guest": 1}, "lowest_empty_orbital": {"eV": 2.34, "percent_on_the_guest": 5}}}}, "HSE06": {"moments_and_shares": "Hirshfeld's and Voronoi's, in our DFT code", "nearest_atoms_of_the_replaced_atom_Å": {"Al": [2.38, 2.38, 2.38], "In": [2.52]}, "by_charge": {"+1": {"no_atom_moved_in_this_functional": true, "nearest_atoms_Å": {"Al": [2.43, 2.43, 2.44], "In": [2.63]}, "guest_off_its_site_Å": 0.01, "largest_move_of_a_host_atom_Å": 0.12, "the_cell's_moment_μB": 0, "highest_filled_orbital": {"eV": -0.54, "percent_on_the_guest": 0}, "lowest_empty_orbital": {"eV": 2.72, "percent_on_the_guest": 3}}}}, "DD-RSH-CAM": {"moments_and_shares": "Hirshfeld's and Voronoi's, in our DFT code", "nearest_atoms_of_the_replaced_atom_Å": {"Al": [2.38, 2.38, 2.38], "In": [2.52]}, "by_charge": {"+1": {"no_atom_moved_in_this_functional": true, "nearest_atoms_Å": {"Al": [2.43, 2.43, 2.44], "In": [2.63]}, "guest_off_its_site_Å": 0.01, "largest_move_of_a_host_atom_Å": 0.12, "the_cell's_moment_μB": 0, "highest_filled_orbital": {"eV": -0.53, "percent_on_the_guest": 0}, "lowest_empty_orbital": {"eV": 2.88, "percent_on_the_guest": 3}}}}}, "structure": {"host": {"relaxed_in": "r²SCAN", "relaxed_by": "our DFT code", "cell": {"a": 5.579}, "sites": [["In", "1a", 0, 0, 0], ["Al", "3c", 0, 0.5, 0.5], ["P", "4e", 0.261, 0.261, 0.261]], "starting_structure": "an ordered model of a disordered alloy, made by putting other elements into a structure from the Materials Project or the Crystallography Open Database and relaxing it with the learned potential PET-OMat"}, "defect_in_r²SCAN": {"supercell_vectors_Å": [[-5.579, -5.579, 5.579], [-5.579, 5.579, 5.579], [-5.579, 0.0, -11.159]], "the_16_nearest_atoms_from_the_guest_by_charge_Å": {"+1": [["Al", 1.37, 1.36, -1.47], ["Al", -1.48, 1.36, 1.37], ["Al", 1.37, -1.47, 1.37], ["In", -1.52, -1.52, -1.52], ["P", 0.02, 2.65, 2.66], ["P", 2.66, 2.66, 0.02], ["P", 2.67, 0.02, 2.66], ["P", -0.01, 2.66, -2.89], ["P", -2.89, 2.66, 0.0], ["P", 0.0, -2.89, 2.67], ["P", 2.67, -0.01, -2.9], ["P", 2.67, -2.9, 0.0], ["P", -2.9, -0.01, 2.68], ["P", -2.91, 0.03, -2.9], ["P", 0.03, -2.91, -2.91], ["P", -2.91, -2.91, 0.03]]}}}, "notes": {"on all the methods": ["Charges from +1 to −1 were calculated, in a supercell of 48 atoms whose images lie 9.7 Å apart. There, at one mean-value k-point, away from Γ, VASP relaxed 28 defect structures with PBEsol, and then, with r²SCAN, the best at each charge that the defect held. A relaxation stops, often at its first step in the second functional, once it is predicted to gain under 4 meV more in the first or 8 meV in the second (16 after its first step), and that gain is counted. One that runs out of steps may have up to 50 meV left. The size correction (after Kumagai and Oba) uses a static permittivity of 10.2. Of the structures in PBEsol, 16 began from random distortions, at charges of +1 and −1, and eight of these came to no usable end. Where PBEsol left other forms near the best there, the lowest few were relaxed in r²SCAN too. That stage found no clearly lower state that is counted.", "At a charge of +1, it has 3 Al at 2.43 Å and 1 In at 2.63 Å, where P had 3 Al at 2.38 Å and 1 In at 2.52 Å.", "At a charge of −1 the extra electrons spread widely from each of the search's usual starting structures that settled in PBEsol, whose conduction band lies too low. So four distorted starting structures were relaxed again at a k-point where that band lies 0.52 eV higher. The lowest structure that kept those electrons localised was relaxed in r²SCAN at the usual k-point, and kept them there too.", "Only the nearest neighbours are listed, so longer bonds may be left out.", "Every value leaves out spin–orbit coupling, which in r²SCAN narrows the host's gap by 0.04 eV (2%).", "The host was relaxed with its symmetry kept. On a coarser k-mesh that both codes took, VASP's gap with the supercell's PAW files differs from our DFT code's in HSE06 by +0.001 eV (+0.1%), and in DD-RSH-CAM by +0.004 eV (+0.1%).", "DD-RSH-CAM's share of exact exchange comes from the electronic permittivity in r²SCAN, and wasn't made self-consistent. Fitted to the screening in the random-phase approximation on r²SCAN's bands, its inverse range is 1.23 Å⁻¹.", "The search can still miss a lower structure. In 91 settled defects of a random sample, twelve further random starting structures at each charge that they held lowered the least energy at some Fermi level by over 0.1 eV in 11, in r²SCAN's first supercell. The median of those falls was 0.4 eV (17% of the gap), and the largest 1.9 eV. Counting unstable charges too, 27 of 424 states fell by over 0.1 eV. This record's values include no such further random structures.", "To scale any error here, 0.1 eV is 4.2% of this crystal's gap in HSE06. The tests and other runs of ours that the methods' notes cite mostly used earlier builds of the programs."], "on r²SCAN": ["Aligned by the mean electrostatic potential, HSE06's valence-band top lies 0.28 eV below r²SCAN's, and its conduction-band bottom 0.06 eV above r²SCAN's, whose gap is 2.06 eV with the supercell's settings. Unless it is said below, a deep level stays put while those edges move, so its depth changes by that edge's shift.", "With r²SCAN, VASP also relaxed the states that are stable or nearly so in a larger supercell, of 96 atoms whose images lie 13.7 Å apart, and corrected them likewise. That changed their energies by +0.01 eV at +1. The results include those changes, while the structures are the first cell's. Any other charge takes the change of the nearest one that was repeated. Counting from the valence-band top, the first cell alone gave (+1/0) shallow, about 0.078 eV from the conduction-band bottom by a hydrogen-like model.", "The level (+1/0) is shallow: no deeper state of its electron was found by a search that began in PBEsol, and a hydrogen-like model with a calculated band mass of 0.6 free-electron masses binds it by roughly 0.078 eV. No negative state was found to be stable in the gap (though the crossing (+1/−1) lies only 0.18 eV inside the conduction band).", "At a charge of −1 it or the atoms near it can rearrange, but the best such structure that was found misses being stable by 0.43 eV where it comes nearest: it has 3 Al at 2.27 to 2.67 Å and 1 In at 2.73 Å, where P had 3 Al at 2.38 Å and 1 In at 2.52 Å, and lies 0.6 Å off the site, and one In atom has moved 0.8 Å off its site.", "These energies put the crystal 12 meV per atom above its competing phases of other formulas, which is within the functional's error, so it is taken as level with them, which narrows the chemical potentials' range or fixes them.", "With the Fermi level less than 0.91 eV above the valence-band top its energy is below zero, so it would form until it had pushed the Fermi level back.", "HSE06 often makes so wide a gap too narrow, by a few tenths of an eV or, in the widest, by over 2 eV, so levels may lie further from one edge or both than is given, and one just inside the true gap may be missed. The edges' error also passes into the formation energies of charged states, and of those with a shallow or localised carrier.", "The chemical potentials rest on energies at 0 K in r²SCAN, by our DFT code, of the elements, the host and any competing phases, each relaxed within its symmetry and searched for lower magnetic states in small cells. Those phases were picked from lists of known and predicted crystals by earlier calculations and learned potentials' estimates, so one may have been missed. Unmeasured cells that seem to be only the host with a little of the guest weren't counted.", "The formation energy depends only on the difference between the two chemical potentials, and other pairs may give the same.", "The potentials depend on a compound of which our lists have no measured structure. If it isn't really so stable, the defect would usually cost less."], "on HSE06": ["Our DFT code then relaxed the perfect cell and three of the defect's structures in HSE06, on the same lattice. The perfect cell's atoms moved by up to 0.01 Å, which gained 0.00 eV, and the defect's structures were given the same moves beforehand. The valence-band top and the gap of 2.40 eV are HSE06's by our DFT code for the crystal's own cell, whose atoms were relaxed likewise, but on a k-mesh and with its symmetry kept. That hardly changed the gap.", "At each structure's end our DFT code searched for a lower electronic state, with the net spin free. The atoms were held in that search, so it can miss a state that is lower only once they have moved. For the states that count it found none more than 0.03 eV lower.", "With r²SCAN, VASP also relaxed the states that are stable or nearly so in a larger supercell, of 96 atoms whose images lie 13.7 Å apart, and corrected them likewise. That changed their energies by +0.01 eV at +1. HSE06 wasn't run in that cell, and its energies at those charges are given the same changes. Any other charge takes the change of the nearest one that was repeated.", "As the Fermi level rises through the gap, the defect's charge goes from +1 to 0. (+1/0) is shallow: no deeper state of its electron was found, and a hydrogen-like model with a calculated band mass of 0.6 free-electron masses binds it by roughly 0.078 eV. No negative state was found to be stable in the gap (though the crossing (+1/−1) lies only 0.16 eV inside the conduction band).", "Counting from the valence-band top, the study from r²SCAN's energies, in the same gap, has (+1/0) shallow, about 0.078 eV from the conduction-band bottom by a hydrogen-like model.", "At a charge of −1 it can rearrange, but the best such structure that was found misses being stable by 0.40 eV where it comes nearest: it has 3 Al at 2.27 to 2.68 Å and 1 In at 2.73 Å, where P had 3 Al at 2.38 Å and 1 In at 2.52 Å, and lies 0.6 Å off the site, and one In atom has moved 0.8 Å off its site.", "In HSE06 some of the charge is in a band at a charge of 0, so that state is left out.", "The defect's own relaxation in HSE06 gained 0.00 eV at +1 and 0.01 eV at −1.", "These further numbers aren't settled. A state at a charge of 0 isn't counted, since some of the charge is in a band. If it is counted, then by HSE06's own states, at +1, 0 and −1, (+1/0) lies 0.04 eV inside the conduction band. The energy of so spread an electron depends on the cell. At its one k-point, the perfect crystal's lowest empty level lies 0.42 eV above the conduction-band bottom, and the electron gains up to 0.13 eV by exchange with itself.", "A shallow level's depth isn't the hybrid's own, since the model takes the mass and permittivity that the study in r²SCAN used. HSE06 often makes so wide a gap too narrow, by a few tenths of an eV or, in the widest, by over 2 eV, so levels may lie further from one edge or both than is given, and one just inside the true gap may be missed."], "on DD-RSH-CAM": ["Our DFT code then relaxed the perfect cell and three of the defect's structures in DD-RSH-CAM, on the same lattice. The perfect cell's atoms hardly moved. The valence-band top and the gap of 2.55 eV are DD-RSH-CAM's by our DFT code for the crystal's own cell, whose atoms were relaxed likewise, but on a k-mesh and with its symmetry kept. That hardly changed the gap. DD-RSH-CAM's share of exact exchange falls from 100% at short range to 13% at long range, which is the inverse of the crystal's electronic permittivity, and is half way between at 0.4 Å.", "At each structure's end our DFT code searched for a lower electronic state, with the net spin free. The atoms were held in that search, so it can miss a state that is lower only once they have moved. For the states that count it found none more than 0.03 eV lower.", "With r²SCAN, VASP also relaxed the states that are stable or nearly so in a larger supercell, of 96 atoms whose images lie 13.7 Å apart, and corrected them likewise. That changed their energies by +0.01 eV at +1. DD-RSH-CAM wasn't run in that cell, and its energies at those charges are given the same changes. Any other charge takes the change of the nearest one that was repeated.", "As the Fermi level rises through the gap, the defect's charge goes from +1 to 0. (+1/0) is shallow: no deeper state of its electron was found, and a hydrogen-like model with a calculated band mass of 0.6 free-electron masses binds it by roughly 0.078 eV. No negative state was found to be stable in the gap (though the crossing (+1/−1) lies only 0.10 eV inside the conduction band).", "Counting from the valence-band top, the study from r²SCAN's energies, in HSE06's gap of 2.4 eV, has (+1/0) shallow, about 0.078 eV from the conduction-band bottom by a hydrogen-like model.", "At a charge of −1 it can rearrange, but the best such structure that was found misses being stable by 0.27 eV where it comes nearest: it has 3 Al at 2.27 to 2.68 Å and 1 In at 2.71 Å, where P had 3 Al at 2.38 Å and 1 In at 2.52 Å, and lies 0.6 Å off the site, and one In atom has moved 0.8 Å off its site.", "In DD-RSH-CAM some of the charge is in a band at a charge of 0, so that state is left out.", "The defect's own relaxation in DD-RSH-CAM gained 0.00 eV at +1 and 0.02 eV at −1.", "These further numbers aren't settled. A state at a charge of 0 isn't counted, since some of the charge is in a band. If it is counted, then by DD-RSH-CAM's own states, at +1, 0 and −1, (+1/0) lies 0.06 eV below the conduction-band bottom. The energy of so spread an electron depends on the cell. At its one k-point, the perfect crystal's lowest empty level lies 0.43 eV above the conduction-band bottom, and the electron gains up to 0.23 eV by exchange with itself.", "A shallow level's depth isn't the hybrid's own, since the model takes the mass and permittivity that the study in r²SCAN used."]}, "run_times": ["HSE06 single point, with a search for lower states, in our DFT code (48 atoms): 54 s on 8 vCPUs (AMD EPYC).", "HSE06 relaxation, with a search for lower states, in our DFT code, 4 runs (48 atoms): 34 to 136 s each on 8 vCPUs (AMD EPYC, Intel Xeon).", "HSE06 band edges of the host in our DFT code, 2 runs (8 atoms): 5 to 9 s each on 16 vCPUs (AMD EPYC).", "HSE06 relaxation of the host's own cell in our DFT code (8 atoms): 13 s on 8 vCPUs (AMD EPYC).", "DD-RSH-CAM single point, with a search for lower states, in our DFT code (48 atoms): 67 s on 8 vCPUs (AMD EPYC).", "DD-RSH-CAM relaxation, with a search for lower states, in our DFT code, 4 runs (48 atoms): 33 to 254 s each on 8 vCPUs (AMD EPYC, Intel Xeon).", "DD-RSH-CAM band edges of the host in our DFT code, 2 runs (8 atoms): 6 to 10 s each on 16 vCPUs (AMD EPYC).", "DD-RSH-CAM relaxation of the host's own cell in our DFT code (8 atoms): 36 s on 8 vCPUs (Intel Xeon).", "HSE06 single point of a reference in our DFT code, 2 runs (4 to 32 atoms): 9 to 44 s each on 8 vCPUs (AMD EPYC).", "r²SCAN single point, with a search for lower states, in our DFT code, 2 runs (48 atoms): 22 to 74 s each on 8 vCPUs (AMD EPYC, Intel Xeon).", "r²SCAN single point of a reference in our DFT code, 2 runs (4 to 32 atoms): 3 to 5 s each on 8 vCPUs (AMD EPYC)."]}